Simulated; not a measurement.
{"material": "amorphous SiO₂/largely crystalline HfO₂ with an oxide layer of 75% Nb and 25% Mo", "family": "dipole layers between amorphous silica and largely crystalline hafnia", "design": {"dopant": "Mo", "codopant": "Nb", "share": 75}, "added_cations_1e14_per_cm2": {"Mo": 1.81, "Nb": 5.44}, "method": "Learned potentials made this structure. NEP89 quenched the two films, and PET-MAD relaxed them, and then, with every mass set to 25 u, melted the middle of the stack at 5000 K, held it at 3200 K for 4.5 ps, cooled it to 1400 K in 9 ps and then to 100 K, and relaxed it. r²SCAN at 500 eV (PAW, Γ point, dipole correction) then relaxed it for up to 12 steps, towards 0.12 eV/Å. Atoms tagged 0 stayed where the potentials put them, and those tagged 2 moved as one body. The undoped stacks' and crystalline oxides' values were calculated beforehand in the DFT code, with the same PAW files. A threshold shift is the vacuum step of a blank, which is the same stack with a layer of HfO₂, less this stack's.", "check_against_measurements": "This method missed its check: for six elements, differences between mean shifts were 0.32 V off, where 0.25 was allowed and predicting no change gives 0.44. That supports a large change's direction, and not its size. The other quantities are unchecked. No measured shift was compared for Mo. No measured shift was compared for Nb.", "limits": "There is no silicon channel, gate metal or fixed charge, and the layer was put at the interface by hand. The potentials have no explicit long-range electrostatics. PET-MAD's energies favour large dipoles more than r²SCAN's do, so it probably exaggerates differences between layers. The slab's free faces can set its gap. The melt's height is fixed by an assumed volume for each oxide, which the added thickness mostly repeats.", "note": "This is one small glass. Its step scatters from glass to glass by 0.6 to 1.2 V, depending on the layer, so only the mean of many is a prediction. A state's shares are as the DFT code divides it among the atoms, and another division would give other shares.", "zero_of_the_shifts": "The blank only adds HfO₂ to HfO₂, which should shift nothing, yet its vacuum step lies 0.26 ± 0.05 V from that of the stack with no layer, for an unknown cause. So the zero of these shifts is unsure by about that much, and those from the blank were mostly more negative than the measured ones. This layer's mean shift is negative from the blank and positive from the stack with no layer, so the calculation doesn't show which way it moves a threshold.", "threshold_shift_of_all_cells_V": {"mean": -0.178, "standard_error": 0.065, "cells": 124, "mean_from_the_stack_with_no_layer": 0.084}, "r2SCAN": {"vacuum_step_hafnia_less_silica_eV": -1.973, "slab_gap_eV": 3.069, "highest_filled_state_shares": {"O": 0.96, "Si": 0.0, "Hf": 0.02, "Nb": 0.02, "Mo": 0.01}, "lowest_empty_state_shares": {"O": 0.4, "Si": 0.0, "Hf": 0.05, "Nb": 0.01, "Mo": 0.54}, "threshold_shift_V": 0.132, "largest_force_left_eV_per_angstrom": 0.061, "dopants": {"Mo": {"effective_coordination_number": 4.02, "oxygen_bond_angstrom": 1.789, "share_of_its_oxygens_on_Si": 0.0, "share_of_its_oxygens_on_Hf": 0.67}, "Nb": {"effective_coordination_number": 5.32, "oxygen_bond_angstrom": 1.961, "share_of_its_oxygens_on_Si": 0.14, "share_of_its_oxygens_on_Hf": 0.68}}, "Si_O_Si_bridges": 43, "oxygens_on_one_Si": 10, "O_O_bonds": 0}, "structure_from_the_learned_potentials": {"cell_angstrom": [10.5, 10.5, 30.0], "elements": "O Si O Si O O Si Si O Si O Si O O O O Si O O O O Si Si O O O Si O O O O O Si O O O O Si O O O O Si O O Si Si Si O O O Si O O Si O O O O O O Si Si O O O O O Si Si Si Si O Hf O O Hf O O O Hf Hf O O O Hf O Hf O Hf O O Hf O O O O Hf O O O O O Hf Hf O O Hf Hf O O Hf Hf O Hf O O Hf O O O O O O O O Hf O Hf O Hf O O O O O O Hf O O O Hf Hf Hf Nb Nb O Nb Mo O O O Nb Mo O O O O O O O O O Nb O O O O O Nb O O O", "tags": "00111000011111000101011110011001010101110110101111110011011000000000001111222222211212111121222212111111212122222222212111122221112212121111211111111111111111111111111111111", "positions_angstrom": [[10.264, 2.8, 5.369], [2.263, 7.018, 6.914], [6.084, 6.367, 18.846], [7.538, 3.665, 13.208], [3.676, 6.573, 10.713], [3.798, 2.827, 8.159], [10.419, 5.594, 7.409], [8.931, 3.667, 5.878], [3.517, 6.931, 5.911], [7.672, 8.274, 9.962], [4.966, 1.296, 10.163], [3.797, 2.347, 9.696], [5.946, 5.571, 9.691], [6.613, 9.44, 10.331], [2.628, 7.058, 8.494], [5.298, 7.05, 7.734], [6.586, 6.3, 8.327], [7.343, 2.749, 11.872], [7.691, 7.498, 8.392], [9.432, 6.028, 10.605], [1.378, 5.684, 6.73], [9.846, 9.911, 15.129], [1.428, 3.343, 13.572], [9.364, 2.698, 9.981], [0.867, 10.425, 11.148], [4.754, 1.205, 6.217], [3.985, 2.627, 6.554], [7.455, 1.231, 9.691], [8.304, 10.415, 15.294], [5.816, 10.239, 8.188], [1.142, 0.468, 6.0], [0.818, 2.444, 21.004], [9.658, 3.0, 8.439], [0.822, 2.126, 12.68], [2.437, 2.69, 6.006], [3.003, 3.557, 13.228], [10.167, 6.987, 8.186], [8.471, 6.377, 11.877], [3.957, 3.805, 10.415], [8.358, 2.43, 16.729], [7.506, 3.908, 5.092], [2.931, 9.186, 10.11], [6.14, 0.324, 9.631], [3.308, 9.922, 7.31], [10.491, 10.25, 13.676], [5.055, 7.336, 6.147], [1.822, 10.388, 9.846], [10.168, 7.245, 9.803], [7.312, 7.283, 11.2], [5.032, 5.155, 12.284], [9.263, 8.601, 10.041], [4.682, 5.274, 10.713], [1.452, 8.335, 6.406], [1.031, 9.946, 8.406], [2.642, 7.579, 10.002], [2.48, 1.389, 9.84], [5.306, 8.948, 5.924], [1.11, 7.397, 10.505], [7.844, 5.13, 12.633], [5.923, 6.235, 5.282], [10.247, 4.506, 8.592], [1.723, 9.815, 6.984], [6.281, 4.722, 5.853], [6.855, 5.044, 7.342], [4.933, 3.802, 5.925], [8.547, 2.899, 7.261], [9.44, 5.187, 6.188], [0.447, 2.175, 7.854], [0.943, 2.064, 6.285], [4.836, 10.209, 6.882], [0.105, 0.682, 12.355], [8.298, 1.896, 10.887], [4.534, 8.168, 17.644], [9.461, 1.609, 20.792], [0.652, 6.345, 24.845], [0.646, 8.786, 24.906], [9.401, 2.398, 24.484], [2.397, 6.394, 22.886], [4.147, 6.343, 24.843], [2.398, 1.146, 22.902], [2.397, 7.64, 24.475], [9.754, 3.54, 15.815], [4.257, 9.097, 15.04], [9.398, 9.119, 23.093], [2.919, 1.023, 16.651], [5.9, 2.398, 24.484], [4.139, 10.455, 21.168], [2.592, 2.925, 16.905], [4.024, 7.544, 20.979], [2.162, 6.47, 20.689], [5.895, 6.398, 22.885], [3.939, 6.264, 14.689], [0.65, 4.981, 23.368], [2.398, 3.864, 23.087], [7.649, 8.786, 24.908], [0.649, 3.543, 24.903], [5.91, 8.796, 19.974], [9.398, 7.642, 24.476], [7.94, 0.066, 21.111], [4.686, 5.116, 20.95], [10.019, 8.315, 15.48], [9.641, 5.547, 15.815], [0.652, 3.617, 17.5], [9.35, 6.026, 20.726], [4.148, 10.233, 23.384], [0.472, 10.414, 21.349], [9.401, 6.394, 22.889], [0.173, 6.598, 14.242], [7.65, 10.234, 23.386], [5.9, 3.869, 23.089], [7.65, 1.101, 24.861], [2.399, 2.396, 24.484], [0.648, 10.233, 23.385], [9.402, 3.864, 23.085], [7.652, 4.98, 23.366], [0.652, 1.099, 24.861], [4.146, 8.785, 24.904], [9.784, 9.123, 20.163], [4.15, 1.099, 24.86], [0.085, 0.358, 16.227], [7.252, 0.615, 18.546], [6.26, 6.521, 16.03], [9.33, 3.443, 19.943], [5.9, 9.123, 23.097], [7.652, 3.543, 24.899], [5.899, 1.15, 22.902], [5.898, 7.641, 24.475], [1.858, 1.935, 18.829], [6.149, 6.901, 20.78], [7.539, 5.359, 21.246], [4.148, 4.98, 23.368], [2.397, 9.119, 23.093], [6.084, 2.522, 20.167], [9.399, 1.145, 22.903], [0.423, 7.603, 20.846], [7.647, 6.346, 24.839], [9.994, 0.541, 19.198], [6.074, 0.31, 20.178], [1.799, 7.818, 13.876], [3.828, 3.823, 15.696], [4.148, 3.542, 24.9], [1.213, 0.013, 17.773], [2.277, 0.963, 20.754], [10.261, 7.014, 17.293], [7.346, 0.825, 16.696], [2.884, 7.717, 15.322], [9.087, 0.885, 11.846], [4.416, 10.078, 16.646], [6.477, 7.491, 17.375], [3.546, 2.604, 20.926], [8.256, 7.496, 17.587], [2.33, 4.721, 19.593], [3.823, 8.732, 19.431], [4.649, 3.55, 19.99], [2.511, 7.422, 19.016], [8.783, 3.199, 14.128], [6.186, 3.695, 14.129], [10.229, 5.725, 18.871], [5.584, 1.13, 16.171], [9.353, 7.183, 12.961], [8.276, 7.746, 20.473], [4.209, 3.447, 18.287], [0.042, 8.745, 18.318], [0.718, 3.736, 19.454], [2.436, 9.162, 16.765], [1.188, 2.939, 15.173], [6.4, 9.339, 16.785], [1.48, 6.654, 16.201], [2.216, 9.869, 19.52], [4.455, 4.531, 14.037], [0.601, 5.075, 21.274], [0.707, 4.805, 13.509], [4.59, 0.015, 18.624]]}, "structure_after_r2SCAN": {"cell_angstrom": [10.5, 10.5, 30.0], "elements": "O Si O Si O O Si Si O Si O Si O O O O Si O O O O Si Si O O O Si O O O O O Si O O O O Si O O O O Si O O Si Si Si O O O Si O O Si O O O O O O Si Si O O O O O Si Si Si Si O Hf O O Hf O O O Hf Hf O O O Hf O Hf O Hf O O Hf O O O O Hf O O O O O Hf Hf O O Hf Hf O O Hf Hf O Hf O O Hf O O O O O O O O Hf O Hf O Hf O O O O O O Hf O O O Hf Hf Hf Nb Nb O Nb Mo O O O Nb Mo O O O O O O O O O Nb O O O O O Nb O O O", "tags": "00111000011111000101011110011001010101110110101111110011011000000000001111222222211212111121222212111111212122222222212111122221112212121111211111111111111111111111111111111", "positions_angstrom": [[10.264, 2.8, 5.369], [2.263, 7.018, 6.914], [6.379, 6.058, 18.713], [7.722, 3.563, 13.173], [3.685, 6.53, 10.727], [3.798, 2.827, 8.159], [10.419, 5.594, 7.409], [8.931, 3.667, 5.878], [3.517, 6.931, 5.911], [7.682, 8.232, 9.983], [5.038, 1.311, 10.153], [3.838, 2.328, 9.686], [5.97, 5.578, 9.696], [6.572, 9.357, 10.332], [2.628, 7.058, 8.494], [5.298, 7.05, 7.734], [6.586, 6.3, 8.327], [7.444, 2.652, 11.86], [7.691, 7.498, 8.392], [9.48, 6.007, 10.577], [1.378, 5.684, 6.73], [10.092, 9.687, 15.06], [1.653, 3.166, 13.482], [9.399, 2.652, 9.977], [0.93, 10.31, 11.092], [4.754, 1.205, 6.217], [3.985, 2.627, 6.554], [7.543, 1.083, 9.718], [8.547, 10.17, 15.231], [5.816, 10.239, 8.188], [1.142, 0.468, 6.0], [1.12, 2.086, 20.931], [9.658, 3.0, 8.439], [0.99, 1.976, 12.607], [2.437, 2.69, 6.006], [3.237, 3.329, 13.166], [10.167, 6.987, 8.186], [8.56, 6.321, 11.88], [3.982, 3.787, 10.404], [8.605, 2.197, 16.636], [7.506, 3.908, 5.092], [3.005, 9.154, 10.073], [6.166, 0.271, 9.641], [3.308, 9.922, 7.31], [10.683, 10.092, 13.609], [5.055, 7.336, 6.147], [1.888, 10.345, 9.807], [10.195, 7.25, 9.796], [7.388, 7.251, 11.258], [5.13, 5.08, 12.254], [9.269, 8.586, 10.054], [4.707, 5.246, 10.699], [1.452, 8.335, 6.406], [1.031, 9.946, 8.406], [2.674, 7.554, 10.002], [2.542, 1.342, 9.83], [5.306, 8.948, 5.924], [1.136, 7.403, 10.503], [7.961, 5.044, 12.612], [5.923, 6.235, 5.282], [10.247, 4.506, 8.592], [1.723, 9.815, 6.984], [6.281, 4.722, 5.853], [6.855, 5.044, 7.342], [4.933, 3.802, 5.925], [8.547, 2.899, 7.261], [9.44, 5.187, 6.188], [0.447, 2.175, 7.854], [0.943, 2.064, 6.285], [4.836, 10.209, 6.882], [0.222, 0.562, 12.314], [8.389, 1.79, 10.881], [4.814, 7.854, 17.524], [9.758, 1.277, 20.701], [0.974, 5.958, 24.726], [0.969, 8.4, 24.788], [9.724, 2.012, 24.365], [2.72, 6.007, 22.767], [4.469, 5.957, 24.724], [2.721, 0.76, 22.783], [2.72, 7.253, 24.356], [10.0, 3.326, 15.738], [4.514, 8.886, 14.935], [9.72, 8.732, 22.974], [3.198, 0.774, 16.55], [6.223, 2.012, 24.365], [4.451, 10.088, 21.06], [2.84, 2.667, 16.802], [4.333, 7.198, 20.844], [2.478, 6.127, 20.563], [6.217, 6.011, 22.767], [4.225, 6.076, 14.687], [0.973, 4.595, 23.249], [2.721, 3.478, 22.968], [7.972, 8.4, 24.789], [0.971, 3.157, 24.784], [6.221, 8.453, 19.845], [9.721, 7.256, 24.358], [8.255, -0.304, 21.01], [4.983, 4.757, 20.839], [10.296, 8.103, 15.41], [9.911, 5.326, 15.737], [0.897, 3.306, 17.42], [9.656, 5.668, 20.609], [4.471, 9.846, 23.265], [0.8, 10.047, 21.238], [9.724, 6.008, 22.77], [0.395, 6.415, 14.147], [7.972, 9.848, 23.268], [6.222, 3.482, 22.97], [7.972, 0.715, 24.742], [2.722, 2.01, 24.366], [0.971, 9.847, 23.266], [9.725, 3.478, 22.966], [7.974, 4.594, 23.247], [0.974, 0.713, 24.742], [4.469, 8.398, 24.786], [10.088, 8.777, 20.081], [4.472, 0.712, 24.741], [0.348, 0.109, 16.168], [7.572, 0.297, 18.464], [6.618, 6.293, 15.891], [9.645, 3.114, 19.845], [6.222, 8.736, 22.978], [7.975, 3.157, 24.78], [6.222, 0.764, 22.783], [6.22, 7.254, 24.356], [2.126, 1.626, 18.746], [6.469, 6.546, 20.649], [7.844, 4.988, 21.123], [4.471, 4.594, 23.249], [2.72, 8.733, 22.975], [6.418, 2.173, 20.063], [9.722, 0.759, 22.784], [0.733, 7.249, 20.742], [7.969, 5.96, 24.72], [10.303, 0.229, 19.122], [6.388, -0.046, 20.075], [2.045, 7.595, 13.761], [4.013, 3.661, 15.642], [4.47, 3.155, 24.782], [1.491, -0.26, 17.693], [2.598, 0.617, 20.656], [10.548, 6.739, 17.22], [7.619, 0.59, 16.625], [3.13, 7.505, 15.213], [9.196, 0.81, 11.861], [4.695, 9.833, 16.543], [6.776, 7.233, 17.266], [3.87, 2.252, 20.794], [8.548, 7.26, 17.526], [2.627, 4.392, 19.451], [4.121, 8.393, 19.301], [4.986, 3.194, 19.866], [2.789, 7.09, 18.898], [8.992, 3.091, 14.054], [6.381, 3.548, 14.108], [10.51, 5.432, 18.758], [5.856, 0.897, 16.111], [9.51, 7.05, 12.962], [8.575, 7.388, 20.389], [4.517, 3.066, 18.18], [0.355, 8.456, 18.24], [1.03, 3.376, 19.377], [2.745, 8.906, 16.706], [1.413, 2.733, 15.073], [6.666, 9.072, 16.686], [1.738, 6.437, 16.085], [2.537, 9.549, 19.403], [4.664, 4.346, 13.978], [0.917, 4.713, 21.154], [0.948, 4.633, 13.404], [4.889, -0.3, 18.528]]}, "run_times": ["melt and quench of 2 cells with the learned potential PET-MAD, 64 runs (173 atoms): 2,499 to 8,274 s each on 4 vCPUs (AMD EPYC, Intel Xeon).", "r²SCAN relaxation, 127 runs (173 atoms): 129 to 1,338 s each on 16 vCPUs (AMD EPYC, Intel Xeon).", "HSE06 single point, 4 runs (173 atoms): 445 to 1,099 s each on 16 vCPUs (AMD EPYC, Intel Xeon)."]}